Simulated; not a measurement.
{"formula": "Sc2Ni2Bi", "space_group": "P4/mbm", "property": "optical response and colour of a metal", "method": {"name": "r²SCAN", "program": "dft", "known_error": "In our tests on 21 metals, its reflectance near 633 nm missed the measured one by 4 percentage points in the median, but by 19 to 28 in copper, TiN and AuAl₂, and in an earlier test by 38 in VN."}, "notes": ["The spectrum is that of independent particles, without local fields or spin–orbit coupling. The free electrons' damping isn't calculated, but taken as 0.1 eV. The transitions between bands are smeared by 0.1 eV, and their lifetimes, which would smooth peaks and dips, are left out.", "A reflectance is a flat surface's at normal incidence, and the colour is that of its mirror reflection in daylight. They and ε are means over polarisations. The film is free-standing and has that mean ε, and the sunlight is AM1.5G. The sphere is far smaller than the wavelength, and a value for a range is a mean over photon energy.", "The lowest plasmon is taken as the first energy at which ε₁ rises through zero with an ε₂ under 2, or under 5 if that zero is sharp. The strongest peak of energy loss can lie far higher. Over 8 eV ε₁ often grazes zero, so the plasmon can be many eV wide, and another zero could have counted. Its energy hasn't been tested against measurement."], "values": {"unscreened_plasma_energy_of_free_electrons_eV": 4.53, "least_unscreened_plasma_energy_over_polarisations_eV": 2.98, "polarisation_of_plasmon_and_onset": "along c", "lowest_plasmon_eV": 14.75, "interband_onset_eV": null, "reflectance_percent": {"450 nm": 52, "550 nm": 54, "633 nm": 58, "650 nm": 59}, "permittivity_at_633_nm": {"ε1": 1.7, "ε2": 23}, "interband_ε2": {"0.5 eV": 30, "0.75 eV": 28, "1 eV": 34, "1.25 eV": 26, "1.5 eV": 28, "2 eV": 23, "3 eV": 17, "5 eV": 8.0}, "colour_CIELAB": {"L*": 79, "a*": 0, "b*": 2, "C*": 2}, "sunlight_absorbed_by_an_opaque_piece_percent": 40, "daylight_through_a_10_nm_film_percent": 20, "width_of_hyperbolic_range_eV": 0.18, "absorption_of_a_small_sphere_in_water_um2_per_um3": {"400 to 700 nm": 14, "700 to 1350 nm": 3.8}, "mean_interband_ε2_from_800_to_2500_nm": 29}, "structure": {"cell": {"a": 7.229, "c": 3.367}, "sites": [["Sc", "4g", 0.1628, 0.6628, 0], ["Ni", "4h", 0.3782, 0.8782, 0.5], ["Bi", "2b", 0, 0, 0.5]], "relaxed_in": "r²SCAN", "starting_structure": "a calculated one from the Alexandria database"}, "ground_state": {"method": "r²SCAN", "program": "dft", "energy_above_hull_meV_per_atom": 145, "magnetic_order": "none"}, "notes_on_the_results": {"notes": ["The free electrons' plasma energy is 4.53 eV (3.0 across c and 6.6 along c). The plasmon is given for light polarised along c, where the crystal conducts best. With the transitions between bands, the lowest plasmon lies at 14.75 eV, where that polarisation's ε₁ rises through zero and ε₂, with the free electrons' part, is 0.57.", "Up to 8 eV, the mean ε₂ of the transitions between bands has a local peak of 35 at 1.0 eV. For light polarised along c, the ε₂ of the transitions between bands is already over 1 at 0.3 eV, the lowest energy that is looked at, so no onset is given. A clear window, in which it stays under 1 just above the plasmon, is looked for only where the plasmon lies under 5 eV.", "At 633 nm, by axis, ε is 5.8 + 29i across c and −6.6 + 11i along c. Depending on the polarisation, it reflects 57% across c and 59% along c, a contrast of 2 points.", "The absorption of a small sphere of it in water has no strong, clear peak between 0.5 and 5 eV, but rises to 67 μm² per μm³ by 5 eV. The sphere's plasmon needs ε₁ near −3.5 and a small ε₂.", "From 0.62 eV to 0.80 eV the crystal is hyperbolic: ε₁ is negative for one polarisation and positive for another, and in both larger in size than ε₂. The loss matters least at 0.70 eV, where ε is 28 + 22i across c and −91 + 54i along c. Its lower end is set by the positive ε₁, and just beyond it ε is 18 + 19i across c. Its upper end is set by the positive ε₁, and just beyond it ε is 31 + 32i across c."]}, "run_times": {"this_property": ["r²SCAN single point with independent-particle optics (10 atoms, 350 k-points, 175-point k-mesh for the optics, 171 bands, k·p interpolation between the k-points): 91 s on 4 vCPUs (AMD EPYC)."]}}